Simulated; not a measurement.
{"formula": "Mg2TeSe", "space_group": "P3m1", "property": "point defect", "of": {"defect": "N on Te's site"}, "method": {"name": "r²SCAN+rVV10 supercell at one k-point, searched from several starting structures in PBEsol, corrected for its size, and set against HSE06's band edges", "program": "VASP 6.6.1, with our DFT code for the band edges and the permittivity, and pydefect 0.10.1 for the correction", "known_error": "Twenty-four acceptors' levels were 0.26 eV from measured ones on average, and mostly too deep; formation energies were 0.5 eV off for Schottky and Frenkel pairs, nearly all in halides, and a like calculation of neutral oxygen vacancies was 0.8 eV off."}, "notes": ["Charges from +1 to −1 were calculated, in a supercell of 48 atoms whose images lie 11.3 Å apart. There, at one mean-value k-point, away from Γ, VASP relaxed eight defect structures with PBEsol, and then, with r²SCAN+rVV10, the best at each charge that the defect held. A relaxation stops, often at its first step in the second functional, once it is predicted to gain under 4 meV more in the first or 8 meV in the second, and that gain is counted. One that runs out of steps may have up to 50 meV left. The size correction (after Kumagai and Oba) uses a static permittivity of 7.0 to 7.5 by axis.", "Only the nearest neighbours are listed, so longer bonds may be left out.", "The remaining notes are on the crystal's structure and ground state.", "The gap in r²SCAN+rVV10 is typically 20 to 30% too narrow, by our tests.", "With spin–orbit coupling a gap in r²SCAN+rVV10 is usually too narrow, so it needn't be nearer the real one than the gap without."], "caution": "Some of these results are doubtful; see the notes after them.", "structure": {"cell": {"a": 4.38, "c": 7.116}, "sites": [["Mg", "1a", 0, 0, 0], ["Mg", "1b", "1/3", "2/3", 0.4598], ["Te", "1a", 0, 0, 0.6073], ["Se", "1b", "1/3", "2/3", 0.0989]], "relaxed_in": "r²SCAN+rVV10", "starting_structure": "a calculated one from the Alexandria database"}, "values": {"stable_charges": null, "transition_levels": null, "formation_energy_with_fermi_level_at_valence_band_top_eV": null, "formation_energy_with_fermi_level_in_mid_gap_eV": null}, "ground_state": {"method": "r²SCAN+rVV10", "program": "our DFT code", "energy_above_hull_meV_per_atom": 35, "magnetic_order": "none"}, "notes_on_the_results": {"notes": ["The band edges are HSE06's, by our DFT code, 2.7 eV apart. Aligned by the mean electrostatic potential, HSE06's valence-band top lies 0.28 eV below r²SCAN+rVV10's, and its conduction-band bottom 0.02 eV above r²SCAN+rVV10's, whose gap is 2.36 eV with the supercell's settings. These values leave out spin–orbit coupling, which narrows the ground state's gap by 0.26 eV. Unless it is said below, a deep level stays put while those edges move, so its depth changes by that edge's shift.", "The defect's levels aren't settled, since at a charge of +1 the whole cell rearranged. Started from the same rearrangement, the perfect supercell gains nothing that matters in PBEsol, so the rearrangement is the defect's own, and reaches too far for this cell.", "The study goes on without counting those runs of the defect, so none of the numbers below is settled. That leaves no calculated state at a charge of +1, though one there may be stable. It may lie far lower, so any formation energy below may be far too high, and any charge beyond those that were calculated is a guess. As the Fermi level rises through the gap, the defect's charge goes from 0 to −1. (0/−1) lies 0.52 eV above the valence-band top and 2.15 eV below the conduction-band bottom: its hole traps itself on a pair of Te that were 4.18 Å apart. That comes from the closed shell's own orbital, counted from the band edge, which avoids the self-interaction that spreads such a carrier. This level moves with that edge, so HSE06's shift is no part of its depth.", "At a charge of −1, it has 4 Mg at 2.04 Å, where Te had 4 Mg at 2.74 to 2.79 Å, and 4 Mg atoms have moved 0.7 to 0.8 Å towards the defect's site. At a charge of 0 the defect has the trapped hole. It is shared by two Te, which close from 4.18 to 3.77 Å and hold 38% of its orbital each.", "Formation energy, not settled: 1.24 eV with the Fermi level in mid-gap (2.05 eV at the valence-band top and −0.10 eV at the conduction-band bottom), under the conditions of growth that favour the defect most, with chemical potentials, counted from the elements at 0 K, of −1.03 eV for N and −1.14 eV for Te, in equilibrium with N₂ gas at 1000 K and 1 bar, solid MgTe from the Materials Project and solid Mg₃N₂ from the Materials Project. Where the energy is below zero, the defect would form until it had moved the Fermi level. These energies put the crystal 35 meV per atom above its competing phases of other formulas, so it is taken as level with them, which narrows the chemical potentials' range or fixes them.", "At a charge of 0 the defect can capture an electron from the conduction-band bottom, which frees 2.15 eV. Its luminescence isn't settled, since its levels aren't, so these numbers are only for information. The atoms then move, by 5.0 amu^½ Å in mass-weighted distance, and give 0.50 eV to phonons, so the emission peaks at 1.65 eV. Of that relaxation, 0.10 eV is the correction for the cell's size, mostly for the ions' polarisation beyond it. The motion and its forces are only those within the cell. By the forces that set off that motion, the phonons' mean energy is 26 meV, and so the Huang–Rhys factor is 20. That makes the band 0.27 eV wide at half its height in the cold, and 0.39 eV at 300 K. The two states' parabolas cross 1.4 eV up, which is the classical barrier to capture without light. Any error in HSE06's gap passes into these energies.", "At a charge of +1 at least one starting structure didn't settle, or rearranged the whole cell, and is left out.", "These further numbers aren't settled. A state at a charge of +1 isn't counted, since the whole cell rearranged. If it is counted, then by r²SCAN+rVV10's own states, at +1 and −1, without the trapped one, the uncounted state at a charge of +1 misses being stable by 0.19 eV.", "The remaining notes are on the crystal's structure and ground state.", "Another structure of this formula, one from Alexandria in space group I-42d, lies 12 meV per atom below the crystal."]}, "run_times": {"this_property": ["Our DFT code, r²SCAN single point, 2 runs (4 atoms): 6 s (108 k-points) and 11 s (450 k-points) on 4 vCPUs (AMD EPYC).", "Our DFT code, r²SCAN single point with band energies, 2 runs (4 atoms, 108 k-points): 6 s (bands at 7 k-points) and 11 s (bands at 68 k-points) on 4 vCPUs (AMD EPYC).", "Our DFT code, HSE06 single point (4 atoms, 108 k-points): 12 s on 16 vCPUs (AMD EPYC).", "Our DFT code, r²SCAN single point with band energies (4 atoms, 196 k-points, bands at 4 k-points): 8 s on 4 vCPUs (Intel Xeon).", "Our DFT code, r²SCAN DFPT Γ-point phonons, permittivity and Born charges with their ground state (4 atoms, 144 k-points, further k-points of its own for the field's response): 42 s on 4 vCPUs (AMD EPYC).", "pydefect, finite-size charge corrections, 15 runs: 2 to 3 s each on 4 vCPUs, summing to 31 s.", "Its runs, timed or not, include those on the perfect crystal, and any on an element, but not those behind its hull of competing phases."]}}